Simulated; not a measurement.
{"material": "Ru(0001) on O-ended PdCoO₂(0001) (delafossite structure)", "family": "metal films on metallic oxides", "design": {"metal": "Ru(0001)", "substrate": "PdCoO2(0001):O"}, "interface": "Ru(0001) on O-ended PdCoO₂(0001) (delafossite structure)", "metal_structure": "hcp", "model": "A clean film on a clean face, at 0 K. It is strained to a common cell with at least six of its atoms to a layer, and never to a smaller one or a multiple of that, even where the two lattices match, so it usually meets the face at many different sites. The work of adhesion is the work to part them, or twice the metal's surface energy if that is less. The contact angle follows from it by the Young–Dupré equation.", "method": "r²SCAN+rVV10 with PAW at 450 eV, in the DFT code. The learned potential PET-MAD searched for the face's reconstruction and the film's placing, and DFT relaxed the lowest that it found, with the ceramic's lower half held and the film's outer layers rigid. There is no dipole correction. Each material's crystal and surface energy, and an insulator's band edges, were calculated once beforehand, and aren't among this design's timed runs.", "check_against_measurements": {"summary": "No measurement of wetting was found for these crystals, so the values are unchecked. On insulating oxides and halides, the same method's changes were 0.73 J/m² off, against 0.84 for predicting none.", "properties": {}}, "warnings": ["This face's ending names its highest atoms, or an ionic crystal's highest cation, which needn't make up its whole outer plane."], "caution": "Some of these results are doubtful; see the notes after them.", "work_of_adhesion_J_per_m2": 3.75, "work_to_part_J_per_m2": 3.75, "work_to_part_before_sides_relax_J_per_m2": 4.22, "work_to_part_by_PET_MAD_J_per_m2": 2.76, "contact_angle_degrees": 81, "metal_surface_energy_J_per_m2": 3.24, "ceramic_surface_energy_mean_of_both_faces_J_per_m2": 2.5, "first_layer_above_highest_ceramic_atom_angstrom": 1.99, "first_layer_to_nearest_ceramic_atom": {"Ru–Pd": {"least_angstrom": 5.99, "mean_angstrom": 6.05}, "Ru–O": {"least_angstrom": 2.03, "mean_angstrom": 2.13}, "Ru–Co": {"least_angstrom": 3.07, "mean_angstrom": 3.2}}, "in_the_top_angstrom_of_a_cell_of_the_bare_face": "1 O and 1 Co", "area_angstrom2": 48.0, "film_principal_strains": [0.0438, 0.0438], "angle_as_laid_between_film_shortest_in_plane_bond_and_face_shortest_repeat_degrees": 21.8, "k_mesh": [4, 4, 1], "crystals": ["PdCoO₂ is indexed in R-3m, with a = 2.814 Å, c = 17.721 Å, as DFT relaxed it. It started from the Materials Project's entry mp-18919, which PET-MAD relaxed first."], "structure_relaxed_by_PET_MAD": {"cell_angstrom": [[-7.034, 2.437, 0.0], [1.407, -7.31, 0.0], [0.0, 0.0, 29.158]], "elements": ["Pd", "Pd", "Pd", "Pd", "Pd", "Pd", "Pd", "O", "O", "O", "O", "O", "O", "O", "Co", "Co", "Co", "Co", "Co", "Co", "Co", "O", "O", "O", "O", "O", "O", "O", "Pd", "Pd", "Pd", "Pd", "Pd", "Pd", "Pd", "O", "O", "O", "O", "O", "O", "O", "Co", "Co", "Co", "Co", "Co", "Co", "Co", "O", "O", "O", "O", "O", "O", "O", "Ru", "Ru", "Ru", "Ru", "Ru", "Ru", "Ru", "Ru", "Ru", "Ru", "Ru", "Ru", "Ru", "Ru", "Ru", "Ru", "Ru", "Ru", "Ru", "Ru", "Ru", "Ru", "Ru", "Ru", "Ru", "Ru", "Ru", "Ru"], "positions_angstrom": [[-1.404, -4.057, 5.5], [-2.811, -1.62, 5.5], [-4.218, 0.816, 5.5], [-5.625, -1.62, 5.5], [0.003, -1.62, 5.5], [0.003, -6.494, 5.5], [-4.218, -4.057, 5.5], [-1.406, -4.061, 7.548], [-2.813, -1.624, 7.548], [-4.22, 0.813, 7.548], [-5.627, -1.624, 7.548], [0.0, -1.624, 7.548], [0.0, -6.498, 7.548], [-4.22, -4.061, 7.548], [-2.813, -4.873, 8.507], [-4.22, -2.436, 8.507], [-5.627, 0.0, 8.507], [0.0, -4.873, 8.507], [-1.406, -2.436, 8.507], [-2.813, 0.0, 8.507], [-5.627, -4.873, 8.507], [-2.814, -3.249, 9.472], [-4.221, -0.812, 9.472], [-5.627, 1.624, 9.472], [-0.0, -3.249, 9.472], [-1.407, -0.812, 9.472], [-1.407, -5.686, 9.472], [-5.627, -3.249, 9.472], [-2.822, -3.255, 11.463], [-4.23, -0.812, 11.463], [-5.634, 1.622, 11.472], [-0.015, -3.246, 11.463], [-1.41, -0.814, 11.463], [-1.413, -5.698, 11.463], [-5.626, -3.246, 11.464], [-2.83, -3.258, 13.458], [-4.239, -0.81, 13.458], [-5.641, 1.622, 13.486], [-0.037, -3.239, 13.46], [-1.414, -0.815, 13.457], [-1.42, -5.716, 13.46], [-5.618, -3.238, 13.46], [-1.43, -4.085, 14.407], [-2.829, -1.628, 14.405], [-4.234, 0.791, 14.439], [-5.656, -1.611, 14.408], [-0.031, -1.621, 14.438], [0.006, -6.498, 14.408], [-4.221, -4.055, 14.439], [-2.804, -4.935, 15.429], [-4.25, -2.36, 15.428], [-5.704, 0.008, 15.429], [-0.014, -4.876, 15.391], [-1.48, -2.491, 15.426], [-2.754, -0.027, 15.428], [-5.602, -4.826, 15.428], [-6.335, 0.194, 17.379], [-7.048, -2.434, 17.398], [-9.187, 2.234, 17.398], [-8.968, -0.478, 17.398], [-9.68, -3.133, 17.38], [-11.429, 0.686, 17.4], [-5.128, -4.367, 17.377], [-7.319, 1.811, 19.386], [-7.588, -0.929, 19.434], [-8.077, -3.655, 19.432], [-9.859, 0.816, 19.436], [-10.268, -1.882, 19.386], [-11.991, 2.519, 19.387], [-5.475, -2.716, 19.433], [-6.642, 0.351, 21.53], [-7.044, -2.434, 21.53], [-8.853, 2.092, 21.53], [-9.255, -0.693, 21.53], [-9.657, -3.478, 21.53], [-11.466, 1.047, 21.53], [-4.834, -4.174, 21.53], [-7.246, 1.859, 23.658], [-7.648, -0.925, 23.658], [-8.049, -3.71, 23.658], [-9.858, 0.815, 23.658], [-10.26, -1.97, 23.658], [-12.069, 2.556, 23.658], [-5.437, -2.666, 23.658]]}, "structure_relaxed_by_DFT": {"cell_angstrom": [[-7.034, 2.437, 0.0], [1.407, -7.31, 0.0], [0.0, 0.0, 29.158]], "elements": ["Pd", "Pd", "Pd", "Pd", "Pd", "Pd", "Pd", "O", "O", "O", "O", "O", "O", "O", "Co", "Co", "Co", "Co", "Co", "Co", "Co", "O", "O", "O", "O", "O", "O", "O", "Pd", "Pd", "Pd", "Pd", "Pd", "Pd", "Pd", "O", "O", "O", "O", "O", "O", "O", "Co", "Co", "Co", "Co", "Co", "Co", "Co", "O", "O", "O", "O", "O", "O", "O", "Ru", "Ru", "Ru", "Ru", "Ru", "Ru", "Ru", "Ru", "Ru", "Ru", "Ru", "Ru", "Ru", "Ru", "Ru", "Ru", "Ru", "Ru", "Ru", "Ru", "Ru", "Ru", "Ru", "Ru", "Ru", "Ru", "Ru", "Ru"], "positions_angstrom": [[-1.404, -4.057, 5.5], [-2.811, -1.62, 5.5], [-4.218, 0.816, 5.5], [-5.625, -1.62, 5.5], [0.003, -1.62, 5.5], [0.003, -6.494, 5.5], [-4.218, -4.057, 5.5], [-1.406, -4.061, 7.548], [-2.813, -1.624, 7.548], [-4.22, 0.813, 7.548], [-5.627, -1.624, 7.548], [0.0, -1.624, 7.548], [0.0, -6.498, 7.548], [-4.22, -4.061, 7.548], [-2.813, -4.873, 8.507], [-4.22, -2.436, 8.507], [-5.627, 0.0, 8.507], [0.0, -4.873, 8.507], [-1.406, -2.436, 8.507], [-2.813, 0.0, 8.507], [-5.627, -4.873, 8.507], [-2.814, -3.249, 9.472], [-4.221, -0.812, 9.472], [-5.627, 1.624, 9.472], [0.0, -3.249, 9.472], [-1.407, -0.812, 9.472], [-1.407, -5.686, 9.472], [-5.627, -3.249, 9.472], [-2.813, -3.252, 11.463], [-4.224, -0.809, 11.463], [-5.627, 1.626, 11.472], [-0.011, -3.242, 11.464], [-1.403, -0.808, 11.463], [-1.406, -5.697, 11.464], [-5.617, -3.241, 11.464], [-2.815, -3.255, 13.457], [-4.227, -0.804, 13.457], [-5.627, 1.627, 13.481], [-0.024, -3.234, 13.46], [-1.398, -0.807, 13.457], [-1.405, -5.71, 13.46], [-5.604, -3.232, 13.46], [-1.415, -4.078, 14.408], [-2.813, -1.622, 14.4], [-4.218, 0.801, 14.428], [-5.64, -1.605, 14.408], [-0.013, -1.616, 14.428], [0.021, -6.492, 14.408], [-4.209, -4.05, 14.428], [-2.792, -4.934, 15.416], [-4.233, -2.353, 15.415], [-5.693, 0.016, 15.417], [-0.0, -4.87, 15.389], [-1.471, -2.485, 15.415], [-2.737, -0.028, 15.415], [-5.583, -4.82, 15.416], [-6.491, 0.261, 17.399], [-7.034, -2.43, 17.423], [-8.99, 2.16, 17.407], [-9.114, -0.597, 17.406], [-9.639, -3.306, 17.398], [-11.44, 0.885, 17.405], [-4.975, -4.249, 17.399], [-7.253, 1.837, 19.386], [-7.618, -0.917, 19.412], [-8.053, -3.693, 19.412], [-9.848, 0.818, 19.397], [-10.263, -1.937, 19.386], [-12.026, 2.555, 19.385], [-5.43, -2.681, 19.413], [-6.632, 0.353, 21.459], [-7.034, -2.432, 21.459], [-8.843, 2.093, 21.459], [-9.245, -0.692, 21.459], [-9.647, -3.476, 21.459], [-11.456, 1.049, 21.459], [-4.824, -4.173, 21.459], [-7.235, 1.861, 23.586], [-7.637, -0.924, 23.586], [-8.039, -3.708, 23.586], [-9.848, 0.817, 23.586], [-10.25, -1.968, 23.586], [-12.059, 2.557, 23.586], [-5.427, -2.664, 23.586]]}, "notes_on_the_results": {"known_limit": "The work to part is the strained film's, while the metal's surface energy is the unstrained one. The contact angle, the cap on the work of adhesion and any interface energy therefore mix the two, and may be biased where the strain changes the film's area by over 5%, as it does in this cell. The size of that bias wasn't calculated. There is no Hubbard U, and no spin unless the metal is a magnet, so the oxide's metal ions at the cut face may be poorly described. "}, "run_times": ["search of a film's placings with PET-MAD (84 atoms): 43 s on 16 vCPUs (AMD EPYC).", "r²SCAN+rVV10 relaxation of a slab, 5 runs (28 to 84 atoms): 45 to 393 s each on 16 vCPUs (AMD EPYC, Intel Xeon)."]}